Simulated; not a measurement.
{"formula": "Zr6Ti4Al3Sb3", "space_group": "P-62m", "property": "magnetic moments under pressure", "method": {"name": "r²SCAN, from cells of slightly less and more volume with the shape and atoms relaxed, at 0 K", "program": "dft", "known_error": "In our tests of r²SCAN on three strongly magnetic metals, the net moment's fall with pressure was within 12% of the measured one in two of them, but three times too small in YFe₂, and in 29 crystals whose d ln m/d ln V was 1 or more, another meta-GGA found no magnetic order in half, and typically differed by a factor of two in the rest."}, "notes": ["The values leave out spin–orbit coupling."], "caution": "The crystal's structure or ground state is in some doubt; see the notes after the results.", "values": {"log_moment_slope_with_log_volume": 3.76, "hydrostatic_bulk_modulus_GPa": 116}, "structure": {"cell": {"a": 8.17, "c": 5.502}, "sites": [["Zr", "3f", 0.2474, 0, 0], ["Zr", "3g", 0.7607, 0, 0.5], ["Ti", "4h", "1/3", "2/3", 0.238], ["Al", "3f", 0.6035, 0, 0], ["Sb", "3g", 0.4063, 0, 0.5]], "relaxed_in": "r²SCAN", "starting_structure": "a calculated one, made by putting other elements into a structure from the Materials Project or the Crystallography Open Database and relaxing it with the learned potential PET-OMat"}, "ground_state": {"method": "r²SCAN", "program": "dft", "energy_above_hull_meV_per_atom": 0, "magnetic_order": "antiferromagnetic"}, "notes_on_the_results": {"notes": ["With 2% less and more volume (steps of 0.02 in ln V), and the shape and atoms relaxed, in the same magnetic order, the pressure changes by +2.43 and −2.23 GPa, which is a bulk modulus of 116 GPa. Each 1% of volume changes a by 0.30% and c by 0.39%.", "The integral of the spin density's size, which is 0.15 μB per atom, changes by −7.62% when squeezed and by +7.43% when stretched, so d ln m/d ln V is 3.76.", "The remaining notes are on the crystal's structure and ground state.", "Only some starts reach its moments, and DFT often gives such a metal moments that the real one lacks, so this one's may not be real."]}, "run_times": {"this_property": ["r²SCAN relaxation in a fixed cell, 5 runs (32 atoms, 180 k-points, spin-polarised): from 72 s (1 step) to 2.6 min (5 steps) on 16 vCPUs (AMD EPYC), summing to 10 min."]}}